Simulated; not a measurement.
{"formula": "Ta2PtSe2S4", "space_group": "C2/m", "property": "electric field gradients and quadrupole couplings", "method": {"name": "r²SCAN+rVV10", "program": "dft", "known_error": "In our tests on 74 crystals, 83 quadrupole couplings of various elements lay typically 10% from the measured ones, and within 25% four times in five, though small ones can be far off."}, "notes": ["The gradients are for atoms at rest. Vzz is the tensor's principal value of largest size. A coupling is the size of eQVzz/h, for the isotope's tabulated quadrupole moment Q (Stone, IAEA, INDC(NDS)-0833, 2021). A site's number counts its element's sites in the structure's order.", "Spin–orbit coupling is left out, which can move the gradients at and beside Pt and Ta. In our tests it moved some heavy elements' by next to nothing, and Bi's in Bi₂Se₃ by over half."], "caution": "Some of these results are doubtful; see the notes after them.", "values": {"sites": {"Pt": {"Vzz_1e21_V_per_m2": null}, "Ta": {"Vzz_1e21_V_per_m2": 11.9, "asymmetry": 0.97, "isotope": "181Ta", "quadrupole_coupling_size_MHz": 909, "highest_NQR_line_MHz": 175}, "Se": {"Vzz_1e21_V_per_m2": 14.1, "asymmetry": 0.82}, "S1": {"Vzz_1e21_V_per_m2": 6.62, "asymmetry": 0.24, "Vzz_axis": "at 18° to its shortest bond (to Pt)", "isotope": "33S", "quadrupole_coupling_size_MHz": 11.1, "highest_NQR_line_MHz": 5.61}, "S2": {"Vzz_1e21_V_per_m2": -2.04, "asymmetry": 0.74, "Vzz_axis": "at 71° to its shortest bond (to Ta)", "isotope": "33S", "quadrupole_coupling_size_MHz": 3.43, "highest_NQR_line_MHz": 1.86}}}, "structure": {"cell": {"a": 12.248, "b": 3.308, "c": 9.991, "beta": 115.13}, "sites": [["Pt", "2a", 0, 0, 0], ["Ta", "4i", 0.3188, 0, 0.706], ["Se", "4i", 0.0029, 0, 0.2475], ["S", "4i", 0.2092, 0, 0.1265], ["S", "4i", 0.3322, 0, 0.4531]], "relaxed_in": "r²SCAN+rVV10", "starting_structure": "a calculated one from the Open Quantum Materials Database"}, "ground_state": {"method": "r²SCAN+rVV10", "program": "dft", "energy_above_hull_meV_per_atom": 22, "magnetic_order": "none"}, "notes_on_the_results": {"notes": ["In 10²¹ V/m², Vzz comes out as +8.68 (asymmetry 0.84) at Pt. That isn't given as a value, since it's what is left of large parts that cancel, on which our codes have disagreed.", "By Löwdin's projections, S1's p orbital along the axis of Vzz holds 1.40 electrons, and the two across it 1.52 each on average; S2's p orbital along the axis of Vzz holds 1.55 electrons, and the two across it 1.47 each on average. These counts move charge from anions to cations, so they compare only between sites with like neighbours, and to about 0.03 electron. In our tests an imbalance of under 0.2 electron followed the gradient poorly.", "At Ta and Se, a coarser mesh of k-points may change the gradient by up to a quarter, or by 0.04 × 10²¹ V/m² where it is small.", "Where the asymmetry is near 1, Vzz's sign and axis say little."]}, "run_times": {"this_property": ["r²SCAN+rVV10 single point with electric field gradients, 2 runs (9 atoms): 16 s (1,152 k-points) and 38 s (2,541 k-points) on 16 vCPUs (AMD EPYC).", "r²SCAN+rVV10 single point (9 atoms, 480 k-points): 14 s on 16 vCPUs (AMD EPYC).", "Together these used 18 vCPU-minutes."]}}